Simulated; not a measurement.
{"formula": "RuCu2Zn5", "space_group": "I4/mmm", "property": "electric field gradients and quadrupole couplings", "method": {"name": "r²SCAN", "program": "dft", "known_error": "In our tests on 74 crystals, 83 quadrupole couplings of various elements lay typically 10% from the measured ones, and within 25% four times in five, though small ones can be far off."}, "notes": ["The gradients are for atoms at rest. Vzz is the tensor's principal value of largest size. A coupling is the size of eQVzz/h, for the isotope's tabulated quadrupole moment Q (Stone, IAEA, INDC(NDS)-0833, 2021). A site's number counts its element's sites in the structure's order."], "caution": "Some of these results are doubtful; see the notes after them.", "structure": {"cell": {"a": 3.781, "c": 14.466}, "sites": [["Ru", "2a", 0, 0, 0], ["Cu", "4e", 0, 0, 0.2452], ["Zn", "2b", 0, 0, 0.5], ["Zn", "8g", 0, 0.5, 0.1298]], "relaxed_in": "r²SCAN", "starting_structure": "a calculated one from the Alexandria database"}, "values": {"sites": {"Ru": {"Vzz_1e21_V_per_m2": 1.09, "asymmetry": 0.0, "isotope": "101Ru", "quadrupole_coupling_size_MHz": 12.2, "highest_NQR_line_MHz": 3.65}, "Cu": {"Vzz_1e21_V_per_m2": 1.34, "asymmetry": 0.0, "Vzz_axis": "along c", "isotope": "63Cu", "quadrupole_coupling_size_MHz": 7.12, "highest_NQR_line_MHz": 3.56}, "Zn1": {"Vzz_1e21_V_per_m2": 6.61, "asymmetry": 0.0, "isotope": "67Zn", "quadrupole_coupling_size_MHz": 19.5, "highest_NQR_line_MHz": 5.85}, "Zn2": {"Vzz_1e21_V_per_m2": 3.69, "asymmetry": 0.13, "isotope": "67Zn", "quadrupole_coupling_size_MHz": 10.9, "highest_NQR_line_MHz": 3.26}}}, "ground_state": {"method": "r²SCAN", "program": "dft", "energy_above_hull_meV_per_atom": 6, "magnetic_order": "none"}, "notes_on_the_results": {"notes": ["By Löwdin's projections, Cu's d orbitals hold 9.82 electrons, and dxy + dx²−y² − (dxz + dyz)/2 − dz² is 0.00, with z along the axis of Vzz. These counts move charge from anions to cations, so they compare only between sites with like neighbours, and to about 0.03 electron. A positive imbalance makes Vzz more positive, but uneven p orbitals, which aren't counted, often outweigh it.", "At Ru, Zn1 and Zn2, a coarser mesh of k-points may change the gradient by up to a quarter, or by 0.04 × 10²¹ V/m² where it is small."]}, "run_times": {"this_property": ["r²SCAN single point with electric field gradients (8 atoms, 3,888 k-points): 23 s on 16 vCPUs (AMD EPYC).", "r²SCAN single point with electric field gradients (8 atoms, 1,728 k-points): 27 s on 4 vCPUs (AMD EPYC).", "r²SCAN single point (8 atoms, 1,125 k-points): 27 s on 4 vCPUs (AMD EPYC).", "Together these used 9.7 vCPU-minutes."]}}